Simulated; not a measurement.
{"formula": "LuFe2", "space_group": "Fd-3m", "property": "surface energy and work function", "of": {"face": "(1 0 0)", "termination": "half a plane of Fe, with Lu at 0.90 Å beneath it as cut"}, "method": {"name": "r²SCAN on a slab", "program": "dft", "known_error": "In our r²SCAN tests on four faces of Fe and Ni, work functions were 0.25 to 1.0 eV too low, and Fe's mean surface energy matched measurement; other magnets' are untested."}, "notes": ["The slab was started in the crystal's magnetic order, and no other was tried at the face.", "The surface stress is rough: in our test on one face of a metal, it went from 0.8 to 1.9 N/m with the mesh and the thickness.", "The moments are sizes, for each element's outermost atoms, however deep those lie. Each is within a sphere whose radius is about 0.4 of its atom's shortest bond, so a change in that bond at the face changes the value by that alone.", "The cut leaves half of one plane on each side, and a face that ends in a whole plane can have very different values.", "The cut breaks 38.4 Lu–Fe (2.99 Å), 15.4 Fe–Fe (2.55 Å) and 7.7 Lu–Lu (3.12 Å) bonds per nm², for the two new faces together.", "The slab is bare and stoichiometric. A learned potential (PET-OMat) chose its cut and starting positions, from which r²SCAN relaxed it. A reconstruction may have been missed, and no other thickness was tried.", "The remaining notes are on the crystal's structure and ground state.", "r²SCAN puts the magnetic metals Cr, Fe and Co too low in energy beside many of their compounds, so one that has been made can seem unstable, most of all where that element is among its competing phases.", "r²SCAN can give a metal moments that are too large, or that the real one lacks, and can choose the wrong order."], "structure": {"origin_choice": 2, "cell": {"a": 7.214}, "sites": [["Lu", "8a", 0.125, 0.125, 0.125], ["Fe", "16d", 0.5, 0.5, 0.5]], "relaxed_in": "r²SCAN", "starting_structure": "a calculated one from the Materials Project", "slab": {"atoms": 36, "thickness_A": 10.8, "surface_cell": {"a": 5.1, "b": 10.2, "gamma": 90.0}}}, "values": {"surface_energy_J_per_m2": 1.73, "work_function_eV": 3.44, "tensile_surface_stress_averaged_over_directions_N_per_m": 1.4, "outer_atoms_move_out_from_slab_middle_A": {"Fe": -0.2}, "moment_within_spheres_of_topmost_atoms_μB": {"Fe": 2.85, "Lu": 0.31}, "their_moment_within_spheres_in_the_crystal_μB": {"Fe": 2.51, "Lu": 0.47}}, "ground_state": {"method": "r²SCAN", "program": "dft", "energy_above_hull_meV_per_atom": 5, "magnetic_order": "ferromagnetic"}, "notes_on_the_results": {"notes": ["Another cut of this face gives 1.82 J/m², as the mean of its two sides."]}, "run_times": {"this_property": ["The learned potential PET-OMat, first guess at the structure, which DFT may not use (6 atoms): 8 s on 4 vCPUs (AMD EPYC).", "The learned potential PET-OMat, screening and relaxations of candidate slabs, 3 runs (at most 96 atoms): from 58 s (1 face) to 3.5 min (7 faces) on 16 vCPUs (AMD EPYC), summing to 5.5 min.", "r²SCAN relaxation in a fixed cell, 7 runs (spin-polarised, cell with vacuum): from 47 s (18 atoms, 64 k-points, 4 steps) to 7.3 min (60 atoms, 20 k-points, 5 steps) on 16 vCPUs (AMD EPYC), summing to 22 min.", "r²SCAN single point, 11 runs (spin-polarised): from 33 s (18 atoms, 121 k-points, cell with vacuum) to 7.4 min (60 atoms, 48 k-points, cell with vacuum) on 16 vCPUs (AMD EPYC), summing to 34 min.", "r²SCAN single point, 3 runs (6 atoms, spin-polarised): from 2.1 min (1,936 k-points) to 4.0 min (2,288 k-points) on 4 vCPUs (Intel Xeon), summing to 8.2 min.", "Together these used 17 vCPU-hours.", "These runs were for 7 cuts of its faces together."]}}